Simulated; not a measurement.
{"formula": "Tl4HgBr6", "space_group": "P4/mnc", "property": "lattice thermal conductivity", "of": {"temperature_K": 300}, "method": {"name": "the phonons' Boltzmann equation with three-phonon, four-phonon and isotope scattering, and wave-like tunnelling between branches, on forces from r²SCAN+rVV10", "program": "The DFT code, phono3py 4.13 and FourPhonon 1.3, with our own scripts for the force constants", "known_error": "In our tests near 300 K, some in PBEsol, crystals that were too anharmonic for this method or had imaginary modes came out at 0.3 to 4 times the measured value."}, "notes": ["Wavevectors q are in the reciprocal axes of the conventional cell.", "The vibrations are calculated without spin–orbit coupling, which can shift them with such heavy atoms.", "The remaining notes are on the crystal's structure and ground state.", "Without spin–orbit coupling, the gap in r²SCAN+rVV10 of a halide of Tl or Pb is typically about 10% too narrow."], "caution": "Some of these results are doubtful; see the notes after them.", "values": {"conductivity_W_per_m_K": null}, "structure": {"cell": {"a": 8.805, "c": 8.795}, "sites": [["Tl", "8g", 0.1457, 0.6457, 0.25], ["Hg", "2a", 0, 0, 0], ["Br", "4e", 0, 0, 0.2899], ["Br", "8h", 0.1443, 0.3199, 0]], "relaxed_in": "r²SCAN+rVV10", "starting_structure": "a measured one from the Crystallography Open Database"}, "ground_state": {"method": "r²SCAN+rVV10", "program": "dft", "energy_above_hull_meV_per_atom": 0, "magnetic_order": "none"}, "notes_on_the_results": {"notes": ["The conductivity isn't settled, since at 300 K the calculated widths of its phonons are on average 17.0% of their frequencies, counting none as over 100%, and we trust this perturbation theory only up to 8%. Without four-phonon scattering, whose calculated rates are unsure once they are so high, the mean width would be 9.2%. The fitted force constants give no imaginary phonon.", "The solution itself came to 0.23 W/(m K), as a mean over directions. That and the figures below may be far off, and count as no values. In our tests, crystals that were too anharmonic mostly came out at 0.4 to 0.9 times their measured conductivities, but CuI at 4 times. The force constants were fitted to the forces in 62 randomly displaced supercells, with Born charges found by perturbation theory with r²SCAN.", "By direction, the solution came to 0.22 W/(m K) in the plane of a and b, and 0.25 along c.", "The heat capacity is 1.32 MJ/(m³ K). In displacements as large as classical thermal motion's, the cubic forces are 27% of the harmonic ones. The strongest bonds set that figure, which says little of a loosely held atom. Over all the modes, most of which carry little heat, the phonons' widths are on average 17.0% of their frequencies, and would be 9.2% without four-phonon scattering. Four-phonon collisions make 32% of the scattering of those that carry the heat.", "Half of the heat is carried by phonons below 14 cm⁻¹, and nine tenths below 50, in a spectrum that reaches 213 and whose widest gap runs from 159 to 208. Half is carried by free paths of over 8.1 nm, in modes that hold 0.40% of the heat capacity. Half is carried by phonons that are faster than 1.0 km/s, and half by those that live longer than 7.9 ps. These medians follow whichever modes still carry the heat, so more scattering can raise them.", "By frequency, in steps of 10 cm⁻¹ from zero, the shares of the heat are 26, 44, 6, 5, 8, 2, 1, 2 and 2%, with 3% above 90. By branch, counted from the lowest at each wavevector, the first 6 carry 31, 25, 15, 1, 2 and 0%, and the other 60 together 26%.", "These are the 8 modes with the largest shares of the heat on this mesh of 343 wavevectors, each with its number of equivalent wavevectors, its frequency, speed and lifetime, and their joint share: branch 3 at q = (1/7, 0, 0), ×4, 11 cm⁻¹, 2.1 km/s, 13 ps, 6.5%; branch 1 at q = (1/7, 0, 0), ×4, 7 cm⁻¹, 1.3 km/s, 29 ps, 5.5%; branch 1 at q = (1/7, 0, 1/7), ×8, 8 cm⁻¹, 0.96 km/s, 24 ps, 4.6%; branch 2 at q = (1/7, 0, 0), ×4, 7 cm⁻¹, 1.3 km/s, 24 ps, 4.5%; branch 2 at q = (1/7, 0, 1/7), ×8, 10 cm⁻¹, 1.2 km/s, 13 ps, 4.0%; branch 3 at q = (1/7, 1/7, 0), ×4, 17 cm⁻¹, 2.1 km/s, 8.8 ps, 4.0%; branch 1 at q = (1/7, 1/7, 1/7), ×8, 10 cm⁻¹, 1.0 km/s, 15 ps, 2.9%; branch 3 at q = (0, 0, 1/7), ×2, 12 cm⁻¹, 2.1 km/s, 10 ps, 2.7%. The modes nearest Γ also stand for the longer waves that the mesh misses, so their shares, and those of the lowest frequencies, depend on the mesh. The four-phonon rates are sampled at random, so the lifetime and share of a mode that is scattered mostly that way can be far off.", "It would be 36% higher without four-phonon scattering, the same with one isotope of each element, and the same by relaxation times. Tunnelling between modes gives 52% of it, or 0.12 W/(m K), which is left out of the shares of the heat above. Our own correction for the longest sound waves, which phono3py's mesh samples poorly, gives 9% of the conductivity. In grains of 100 nm, whose walls scatter every phonon, it is 0.21 W/(m K), or 91% as much. That includes 0.12 W/(m K) of tunnelling, which was calculated again with the walls' scattering added to the modes' widths. Of the heat in those grains, tunnelling aside, half is carried below 15 cm⁻¹ and nine tenths below 53, and the lowest three branches carry 68%. With tunnelling, the conductivity within such a grain is 0.21 W/(m K) along a, 0.21 along b and 0.23 along c. Tunnelling isn't calculated again for the mean values without four-phonon scattering and with one isotope of each element, but is held at 0.12 W/(m K).", "By the fitted force constants, the lowest optical mode at Γ is 20 cm⁻¹, with 93% of its kinetic energy on Tl; and the lowest mode of the waves that double the cell, at X, is 20 cm⁻¹, moving the atoms mostly along c, with 79% of its kinetic energy on Tl and 15% on Br. Under 40 cm⁻¹ the fit can be off by tens of cm⁻¹, and can hide a weak instability. A mode can be low because its atoms are heavy, so these shares needn't show which atom is held most loosely.", "At 300 K its phonons are strongly damped. Heat then also shifts their frequencies, which is left out, and can change the value by a third or more.", "A separate calculation of its harmonic spectrum, by frozen waves, found no imaginary mode at its own wavevectors."]}, "run_times": {"this_property": ["Drawing of randomly displaced supercells: 2 s on 4 vCPUs (AMD EPYC).", "r²SCAN+rVV10 single point, 66 runs: from 12 s (66 atoms, 4 k-points) to 77 s (110 atoms, 2×2×2 k-mesh) on 16 vCPUs (AMD EPYC), summing to 28 min.", "r²SCAN DFPT permittivity and Born charges with their ground state (22 atoms, 3×3×3 k-mesh, further k-points of its own for the field's response): 49 s on 16 vCPUs (AMD EPYC).", "phono3py and FourPhonon, phonon Boltzmann transport with three-phonon scattering and randomly sampled four-phonon processes, after a fit of force constants to given forces (22 atoms, 343 three-phonon q-points): 3.2 min on 16 vCPUs (AMD EPYC).", "Together these used 8.6 vCPU-hours."]}}